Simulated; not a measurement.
{"formula": "Ba3Pd7Sn2", "space_group": "R-3m", "property": "relaxed structure and formation energy", "method": {"name": "r²SCAN", "program": "dft", "known_error": "On alloys and other crystals with few anions or none in our tests, it missed measured formation enthalpies by 0.05 eV per atom and volumes by 1.5% on average. Its competing phases and elements may have used any of our builds. Put on one zero, their energies agreed within 0.13 meV per atom in nine of ten, but about one magnetic run in fifty ended in another state."}, "notes": ["A learned potential took the relaxation's first steps, and DFT finished it. No distortion of lower symmetry was looked for, except any that an order of spins or orbitals brings, so the crystal may be unstable against one.", "The values with spin–orbit coupling rest on a further run, with no atom moved. All the others leave it out.", "The hull is built from a list of measured and predicted phases of these elements, in the same method. Most of those were relaxed by a learned potential and then loosely by DFT, which in a few left the potential's cell as it was.", "In our tests the cohesive energies of 22 transition metals missed by 0.4 eV per atom on average, and a compound carries its elements' errors in proportion.", "The states at the Fermi level are averaged over about 0.1 eV.", "A label such as Ba1 counts that element's sites, in the structure's order.", "The formation energy is relative to bcc Ba, fcc Pd (ferromagnetic in r²SCAN, unlike the real metal; the moments lower that metal by about 10 meV per Pd atom) and grey Sn.", "Our list of phases has no other structure of this formula, so none was compared.", "r²SCAN puts grey tin, the reference for Sn, about 0.1 eV per atom too far below white tin, the metal (against the real difference in Mehl et al., arXiv:2010.07168). So a metal's formation energy can be about 0.1 eV too high for each Sn atom, as our fit to measured intermetallics also finds, with a wide scatter. That changes its energy above the hull only where elemental Sn is a competing phase."], "values": {"formation_energy_eV_per_atom": -0.619, "energy_above_hull_meV_per_atom": 72, "cohesive_energy_eV_per_atom": 4.06, "band_gap_eV": 0.0, "states_at_fermi_level_per_eV_per_atom": 0.38, "unenhanced_sommerfeld_coefficient_mJ_per_K2_per_mol_of_atoms": 0.9, "density_g_per_cm3": 8.71, "volume_Å3_per_atom": 22.16, "magnetic_order": "none", "formation_energy_with_spin_orbit_eV_per_atom": -0.615, "band_gap_with_spin_orbit_eV": 0.0, "states_at_fermi_level_with_spin_orbit_per_eV_per_atom": 0.39, "dimensions_of_bonding": 3, "is_polar": false, "nearest_neighbours_Å": {"Pd–Sn": 2.67, "Pd–Pd": 2.83, "Ba–Pd": 3.37, "Ba–Sn": 3.42}, "neighbours": {"Ba1": "6 Sn at 3.42 Å, 12 Pd at 3.62 Å and 2 Ba at 3.69 Å", "Ba2": "12 Pd (6 at 3.37, 3 at 3.45 and 3 at 3.49 Å) and 4 Ba at 3.69 Å", "Pd1": "6 Pd at 2.83 Å and 6 Ba at 3.49 Å [icosahedron]", "Pd2": "2 Sn at 2.67 and 2.73 Å, 5 Pd (1 at 2.83, 2 at 2.90 and 2 at 3.02 Å) and 5 Ba (2 at 3.37, 1 at 3.45 and 2 at 3.62 Å)", "Sn": "6 Pd (3 at 2.67 and 3 at 2.73 Å), 3 Ba at 3.42 Å and 3 Sn at 3.42 Å"}, "lowest_mixture_of_other_formulas": [{"formula": "BaPd2Sn", "space_group": "Pmmn", "share_of_atoms": 0.556, "formation_energy_eV_per_atom": -0.755, "structure_is_from": "Alexandria"}, {"formula": "BaPd2", "space_group": "Fd-3m", "share_of_atoms": 0.333, "formation_energy_eV_per_atom": -0.648, "structure_is_from": "the Materials Project"}, {"formula": "Pd3Sn", "space_group": "Pm-3m", "share_of_atoms": 0.111, "formation_energy_eV_per_atom": -0.5, "structure_is_from": "the Materials Project"}], "energy_above_that_mixture_meV_per_atom": 72}, "structure": {"cell": {"a": 5.924, "c": 26.246}, "sites": [["Ba", "3a", 0, 0, 0], ["Ba", "6c", 0, 0, 0.1404], ["Pd", "3b", 0, 0, 0.5], ["Pd", "18h", 0.1632, 0.8368, 0.4129], ["Sn", "6c", 0, 0, 0.3309]], "relaxed_in": "r²SCAN", "before_relaxation": {"source": "a calculated one from the Alexandria database", "space_group": "R-3m", "cell": {"a": 5.985, "c": 26.493}, "sites": [["Ba", "3a", 0, 0, 0], ["Ba", "6c", 0, 0, 0.1407], ["Pd", "3b", 0, 0, 0.5], ["Pd", "18h", 0.1636, 0.8364, 0.4128], ["Sn", "6c", 0, 0, 0.3312]]}}, "notes_on_the_results": {"notes": ["No lower state came from starting with parallel spins."]}, "run_times": {"relaxation_and_ground_state": ["The learned potential PET-MAD, first guess at the structure, which DFT may not use (12 atoms): 13 s on 4 vCPUs (AMD EPYC).", "r²SCAN single point, 5 runs (12 atoms): from 11 s (196 k-points, light settings) to 30 s (392 k-points) on 4 vCPUs, summing to 97 s.", "r²SCAN relaxation (12 atoms, 196 k-points, 5 steps): 10 s on 16 vCPUs (AMD EPYC).", "r²SCAN single point with band energies (12 atoms, 196 k-points, bands at 98 k-points): 15 s on 16 vCPUs (AMD EPYC).", "r²SCAN single point with density of states (12 atoms, 108 k-points, 864-point k-mesh for the density of states): 15 s on 16 vCPUs (AMD EPYC).", "r²SCAN+SOC single point with density of states (12 atoms, 108 k-points, 864-point k-mesh for the density of states): 37 s on 16 vCPUs (AMD EPYC).", "Together these used 28 vCPU-minutes."]}}